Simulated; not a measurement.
{"formula": "Ba2SrOsO6", "space_group": "I4/m", "property": "Mössbauer parameters", "of": {"nucleus": "189Os"}, "method": {"name": "r²SCAN", "program": "dft", "known_error": "These runs use the DFT code's usual PAW data, as the ground state did."}, "notes": ["The parameters are for atoms at rest. Velocities are for the γ ray of 36.2 keV. The coupling is eQVzz, for the ground level's tabulated quadrupole moment Q of +860 mb (Stone, IAEA, INDC(NDS)-0833, 2021).", "The hyperfine field rests on the calculated magnetic order, leaves out its orbital and dipolar parts, which can be as large, and isn't given as a value. It has hardly been tested at this nucleus, and may be several times off.", "The isomer shift is against a source of ¹⁸⁹Ir, from the density at the nucleus by a straight line that is fitted to the measured shifts of 5 sites. So few sites, none of them in an alloy, make the known error itself unsure, and three of them are complex ions, which we calculated in salts of our own choice. We haven't compared this nucleus's calculated couplings with measured ones.", "Spin–orbit coupling is left out, which can move the gradients at and beside Os. In our tests it moved some heavy elements' by next to nothing, and Bi's in Bi₂Se₃ by over half.", "The gradients are those of the magnetic state, whose order, uneven filling of the orbitals or slight distortion can give a site a gradient or an asymmetry that the structure's symmetry forbids.", "The gradient at Os depends on how its open d shell is filled, which spin–orbit coupling, left out here, can change. In our tests on four salts of Fe with nearly degenerate d orbitals, the splittings were mostly 1.6 to 3 times too large.", "The remaining notes are on the crystal's structure and ground state.", "Without a U, r²SCAN can turn an insulating oxide or halide with moments into a metal.", "The magnetic orders were compared without spin–orbit coupling, which is strong on Os, and can change which is lowest.", "r²SCAN can give a metal moments that are too large, or that the real one lacks, and can choose the wrong order."], "caution": "The crystal's structure or ground state is in some doubt; see the notes after the results.", "values": {"sites": {"Os": {"isomer_shift_mm_per_s": -1.07, "quadrupole_coupling_mm_per_s": -12.25, "Vzz_1e21_V_per_m2": -17.2, "asymmetry": 0, "Vzz_axis": "along c (towards a neighbouring O)", "contact_hyperfine_field_T": null}}}, "structure": {"cell": {"a": 5.983, "c": 8.736}, "sites": [["Ba", "4d", 0, 0.5, 0.25], ["Sr", "2a", 0, 0, 0], ["Os", "2b", 0, 0, 0.5], ["O", "4e", 0, 0, 0.2752], ["O", "8h", 0.231, 0.3297, 0]], "relaxed_in": "r²SCAN", "starting_structure": "a calculated one from the Open Quantum Materials Database"}, "ground_state": {"method": "r²SCAN", "program": "dft", "energy_above_hull_meV_per_atom": 0, "magnetic_order": "antiferromagnetic"}, "notes_on_the_results": {"notes": ["At Os the calculation gives a contact hyperfine field of size 69.6 T.", "By Löwdin's projections in the DFT code, Os's d orbitals hold 5.57 electrons, and dxy + dx²−y² − (dxz + dyz)/2 − dz² is −0.36, with z along the axis of Vzz. These counts move charge from anions to cations, so they compare only between sites with like neighbours, and to about 0.03 electron. A positive imbalance makes Vzz more positive, but uneven p orbitals, which aren't counted, often outweigh it.", "The remaining notes are on the crystal's structure and ground state.", "The Os ions lie on a symmetry axis and, by a rough count from the net moment, may have their d level partly filled. Uniform strains that split it led to no clearly lower state, but no run started from a Jahn–Teller distortion that alternates from ion to ion. So r²SCAN could have missed a gap that needs such a distortion, or an order of the orbitals or charges."]}, "run_times": {"this_property": ["r²SCAN single point with electric field gradients (20 atoms, 640 k-points, spin-polarised): 22 s on 16 vCPUs (Intel Xeon).", "r²SCAN single point with electric field gradients on a coarser k-mesh as a check (20 atoms, 288 k-points, spin-polarised): 63 s on 4 vCPUs (Intel Xeon).", "r²SCAN single point (20 atoms, 288 k-points, spin-polarised): 36 s on 16 vCPUs (AMD EPYC).", "Together these used 20 vCPU-minutes."]}}